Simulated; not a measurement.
{"series": "Wet etching of Si(OH)₃–OSiH₃, with no further water molecules", "what_changes": "the etchant", "about": "These values are gathered from the members' own records, and the series may have further members that aren't given here. A pair of members is compared in the methods that have both. The methods disagree on it if two put it in opposite orders, each by more than any stated margin, and it's otherwise too close to tell if one is within that margin. Signs are counted likewise. A percentage is null where the mean size is within the margin. Agreement between methods doesn't show that they're right.", "quantities": [{"quantity": "the free-energy barrier at 25 °C, in kJ/mol, as the largest rise from the separate reactants, their complex or an intermediate", "methods_and_checks": ["Each cluster is a free molecule, whose name gives the bond that breaks after a dash, or as atoms 1 and 2 of its SMILES, and one step's rate isn't a film's etch rate. The functionals' values are def2-TZVPD single points by PySCF 2.15.1, in SMD water unless another continuum is named, on B3LYP-D4's structures, which a learned potential proposed, and with B3LYP-D4's vibrations. Any CCSD(T) is Psi4 1.11's DLPNO, with MP2's correction to the basis limit and ωB97M-V's solvation. The separate reactants are the cluster alone, and the etchant with its waters, each at 1 mol/L but for water, which is pure. Every method's barrier is along the path whose top is the lowest found by ωB97M-V, though it may start from a minimum beside that path, and every method's highest free energy is on that same path, which needn't be the lowest by the other methods. These calculations missed their check against measurements. ωB97M-V's barriers are 13 kJ/mol (17%) off on average for molecules in water, and order 49 of 53 clearly different pairs rightly, but its differences are about as far off as the measured ones are large. Against films' etch rates it's 27 kJ/mol (30%) off for Si, Ge and their compounds, and 44 (54%) too low for metals' oxides. It orders only 24 of 35 clear pairs of films rightly, and wrongly makes nitride faster than silica in dilute HF, and Ge slower than Si in H₂O₂.", {"for": ["OH⁻", "H₃O⁺ (hydrolysis)", "F⁻", "HF₂⁻"], "about": "The continuum alone hydrates a small ion too weakly, so with few waters the separate reactants lie too high, by tens of kJ/mol where there are none, and the levels above them are too low. The barrier can still be much higher, with so little water to carry a proton or hydrate the group that leaves."}, {"for": ["OH⁻", "H₃O⁺ (hydrolysis)"], "about": "Water's own path also runs in such a bath, so a barrier above water's doesn't mean that this etchant slows the step."}], "members": [{"member": "water", "note": "Associative.", "ωB97M-V": 143.0, "PBE0-D3(BJ)": 139.4, "r²SCAN-D4": 133.9, "LC-ωPBE-D3(BJ)": 142.9, "CCSD(T)": 152.6, "ωB97M-V in C-PCM": 142.0}, {"member": "OH⁻", "note": "Associative.", "ωB97M-V": 52.8, "PBE0-D3(BJ)": 58.7, "r²SCAN-D4": 55.7, "LC-ωPBE-D3(BJ)": 57.8, "CCSD(T)": 56.8, "ωB97M-V in C-PCM": 48.6}, {"member": "H₃O⁺ (hydrolysis)", "note": "Associative.", "ωB97M-V": 76.2, "PBE0-D3(BJ)": 81.4, "r²SCAN-D4": 81.7, "LC-ωPBE-D3(BJ)": 78.4, "CCSD(T)": 79.7, "ωB97M-V in C-PCM": 56.5}, {"member": "HF", "note": "Associative.", "ωB97M-V": 96.0, "PBE0-D3(BJ)": 97.9, "r²SCAN-D4": 89.9, "LC-ωPBE-D3(BJ)": 97.9, "CCSD(T)": 107.4, "ωB97M-V in C-PCM": 101.2}, {"member": "F⁻", "note": "Associative.", "ωB97M-V": 43.7, "PBE0-D3(BJ)": 37.9, "r²SCAN-D4": 38.5, "LC-ωPBE-D3(BJ)": 46.7, "CCSD(T)": 42.2, "ωB97M-V in C-PCM": 40.7}, {"member": "HF₂⁻", "note": "Associative.", "ωB97M-V": 35.7, "PBE0-D3(BJ)": 40.8, "r²SCAN-D4": 37.3, "LC-ωPBE-D3(BJ)": 39.3, "CCSD(T)": 35.8, "ωB97M-V in C-PCM": 38.4}, {"member": "H₃PO₄", "note": "Associative.", "ωB97M-V": 78.6, "PBE0-D3(BJ)": 74.7, "r²SCAN-D4": 72.5, "LC-ωPBE-D3(BJ)": 74.5, "CCSD(T)": 85.0, "ωB97M-V in C-PCM": 76.1}], "agreement": {"margin": 4.0, "all methods": {"on_each_member's_sign": {"agree": 7, "disagree": 0}, "on_each_pair's_order": {"agree": 19, "disagree": 1, "too_close_to_tell": 1}}, "PBE0-D3(BJ) against ωB97M-V": {"on_each_member's_sign": {"agree": 7, "disagree": 0}, "on_each_pair's_order": {"agree": 19, "disagree": 0, "too_close_to_tell": 2}, "mean_difference": 0.686, "mean_absolute_difference_as_percent_of_the_mean_size": 6.0, "mean_absolute_difference_in_changes_between_members_as_percent_of_their_mean_size": 13.7}, "r²SCAN-D4 against ωB97M-V": {"on_each_member's_sign": {"agree": 7, "disagree": 0}, "on_each_pair's_order": {"agree": 19, "disagree": 0, "too_close_to_tell": 2}, "mean_difference": -2.36, "mean_absolute_difference_as_percent_of_the_mean_size": 6.9, "mean_absolute_difference_in_changes_between_members_as_percent_of_their_mean_size": 15.4}, "LC-ωPBE-D3(BJ) against ωB97M-V": {"on_each_member's_sign": {"agree": 7, "disagree": 0}, "on_each_pair's_order": {"agree": 20, "disagree": 0, "too_close_to_tell": 1}, "mean_difference": 1.64, "mean_absolute_difference_as_percent_of_the_mean_size": 3.8, "mean_absolute_difference_in_changes_between_members_as_percent_of_their_mean_size": 7.9}, "CCSD(T) against ωB97M-V": {"on_each_member's_sign": {"agree": 7, "disagree": 0}, "on_each_pair's_order": {"agree": 20, "disagree": 0, "too_close_to_tell": 1}, "mean_difference": 4.79, "mean_absolute_difference_as_percent_of_the_mean_size": 6.9, "mean_absolute_difference_in_changes_between_members_as_percent_of_their_mean_size": 13.4}, "ωB97M-V in C-PCM against ωB97M-V": {"on_each_member's_sign": {"agree": 7, "disagree": 0}, "on_each_pair's_order": {"agree": 19, "disagree": 0, "too_close_to_tell": 2}, "mean_difference": -3.21, "mean_absolute_difference_as_percent_of_the_mean_size": 7.3, "mean_absolute_difference_in_changes_between_members_as_percent_of_their_mean_size": 20.0}}}, {"quantity": "the path's highest free energy above the separate reactants at 25 °C, in kJ/mol", "methods_and_checks": ["Each cluster is a free molecule, whose name gives the bond that breaks after a dash, or as atoms 1 and 2 of its SMILES, and one step's rate isn't a film's etch rate. The functionals' values are def2-TZVPD single points by PySCF 2.15.1, in SMD water unless another continuum is named, on B3LYP-D4's structures, which a learned potential proposed, and with B3LYP-D4's vibrations. Any CCSD(T) is Psi4 1.11's DLPNO, with MP2's correction to the basis limit and ωB97M-V's solvation. The separate reactants are the cluster alone, and the etchant with its waters, each at 1 mol/L but for water, which is pure. Every method's barrier is along the path whose top is the lowest found by ωB97M-V, though it may start from a minimum beside that path, and every method's highest free energy is on that same path, which needn't be the lowest by the other methods. These calculations missed their check against measurements. ωB97M-V's barriers are 13 kJ/mol (17%) off on average for molecules in water, and order 49 of 53 clearly different pairs rightly, but its differences are about as far off as the measured ones are large. Against films' etch rates it's 27 kJ/mol (30%) off for Si, Ge and their compounds, and 44 (54%) too low for metals' oxides. It orders only 24 of 35 clear pairs of films rightly, and wrongly makes nitride faster than silica in dilute HF, and Ge slower than Si in H₂O₂.", {"for": ["OH⁻", "H₃O⁺ (hydrolysis)", "F⁻", "HF₂⁻"], "about": "The continuum alone hydrates a small ion too weakly, so with few waters the separate reactants lie too high, by tens of kJ/mol where there are none, and the levels above them are too low. The barrier can still be much higher, with so little water to carry a proton or hydrate the group that leaves."}, {"for": ["OH⁻", "H₃O⁺ (hydrolysis)"], "about": "Water's own path also runs in such a bath, so a barrier above water's doesn't mean that this etchant slows the step."}], "members": [{"member": "water", "ωB97M-V": 143.0, "PBE0-D3(BJ)": 139.4, "r²SCAN-D4": 133.9, "LC-ωPBE-D3(BJ)": 142.9, "CCSD(T)": 152.6, "ωB97M-V in C-PCM": 142.0}, {"member": "OH⁻", "ωB97M-V": 0.4, "PBE0-D3(BJ)": 2.6, "r²SCAN-D4": -4.0, "LC-ωPBE-D3(BJ)": 7.1, "CCSD(T)": 4.1, "ωB97M-V in C-PCM": -22.9}, {"member": "H₃O⁺ (hydrolysis)", "ωB97M-V": 76.2, "PBE0-D3(BJ)": 76.5, "r²SCAN-D4": 79.7, "LC-ωPBE-D3(BJ)": 77.9, "CCSD(T)": 79.7, "ωB97M-V in C-PCM": 51.3}, {"member": "HF", "ωB97M-V": 96.0, "PBE0-D3(BJ)": 97.9, "r²SCAN-D4": 89.9, "LC-ωPBE-D3(BJ)": 97.9, "CCSD(T)": 107.4, "ωB97M-V in C-PCM": 101.2}, {"member": "F⁻", "ωB97M-V": -10.6, "PBE0-D3(BJ)": -11.3, "r²SCAN-D4": -22.7, "LC-ωPBE-D3(BJ)": 1.9, "CCSD(T)": -15.2, "ωB97M-V in C-PCM": -8.1}, {"member": "HF₂⁻", "ωB97M-V": 28.0, "PBE0-D3(BJ)": 31.7, "r²SCAN-D4": 22.1, "LC-ωPBE-D3(BJ)": 37.2, "CCSD(T)": 28.8, "ωB97M-V in C-PCM": 31.1}, {"member": "H₃PO₄", "ωB97M-V": 78.6, "PBE0-D3(BJ)": 74.7, "r²SCAN-D4": 72.5, "LC-ωPBE-D3(BJ)": 74.5, "CCSD(T)": 85.0, "ωB97M-V in C-PCM": 76.1}], "agreement": {"margin": 4.0, "all methods": {"on_each_member's_sign": {"agree": 5, "disagree": 1, "too_close_to_tell": 1}, "on_each_pair's_order": {"agree": 19, "disagree": 2}}, "PBE0-D3(BJ) against ωB97M-V": {"on_each_member's_sign": {"agree": 6, "disagree": 0, "too_close_to_tell": 1}, "on_each_pair's_order": {"agree": 20, "disagree": 0, "too_close_to_tell": 1}, "mean_difference": -0.0143, "mean_absolute_difference_as_percent_of_the_mean_size": 3.8, "mean_absolute_difference_in_changes_between_members_as_percent_of_their_mean_size": 5.3}, "r²SCAN-D4 against ωB97M-V": {"on_each_member's_sign": {"agree": 6, "disagree": 0, "too_close_to_tell": 1}, "on_each_pair's_order": {"agree": 20, "disagree": 0, "too_close_to_tell": 1}, "mean_difference": -5.74, "mean_absolute_difference_as_percent_of_the_mean_size": 10.9, "mean_absolute_difference_in_changes_between_members_as_percent_of_their_mean_size": 8.0}, "LC-ωPBE-D3(BJ) against ωB97M-V": {"on_each_member's_sign": {"agree": 5, "disagree": 0, "too_close_to_tell": 2}, "on_each_pair's_order": {"agree": 20, "disagree": 0, "too_close_to_tell": 1}, "mean_difference": 3.97, "mean_absolute_difference_as_percent_of_the_mean_size": 8.4, "mean_absolute_difference_in_changes_between_members_as_percent_of_their_mean_size": 10.4}, "CCSD(T) against ωB97M-V": {"on_each_member's_sign": {"agree": 6, "disagree": 0, "too_close_to_tell": 1}, "on_each_pair's_order": {"agree": 20, "disagree": 0, "too_close_to_tell": 1}, "mean_difference": 4.4, "mean_absolute_difference_as_percent_of_the_mean_size": 9.2, "mean_absolute_difference_in_changes_between_members_as_percent_of_their_mean_size": 9.7}, "ωB97M-V in C-PCM against ωB97M-V": {"on_each_member's_sign": {"agree": 6, "disagree": 0, "too_close_to_tell": 1}, "on_each_pair's_order": {"agree": 19, "disagree": 1, "too_close_to_tell": 1}, "mean_difference": -5.84, "mean_absolute_difference_as_percent_of_the_mean_size": 14.4, "mean_absolute_difference_in_changes_between_members_as_percent_of_their_mean_size": 21.1}}}, {"quantity": "the free energy of the whole reaction with the neutral reagent, between separate molecules with no explicit water at 25 °C, in kJ/mol", "methods_and_checks": ["Each cluster is a free molecule, whose name gives the bond that breaks after a dash, or as atoms 1 and 2 of its SMILES, and one step's rate isn't a film's etch rate. The functionals' values are def2-TZVPD single points by PySCF 2.15.1, in SMD water unless another continuum is named, on B3LYP-D4's structures, which a learned potential proposed, and with B3LYP-D4's vibrations. Any CCSD(T) is Psi4 1.11's DLPNO, with MP2's correction to the basis limit and ωB97M-V's solvation. The separate reactants are the cluster alone, and the etchant with its waters, each at 1 mol/L but for water, which is pure.", "Against eight measured equilibria, ωB97M-V's net reactions are 28 kJ/mol (109%) too favourable for the four in which HF replaces a borate's OH, and 6 (47%) off on average for the rest.", {"for": ["HF"], "about": "Against the NBS tables (Wagman et al., J. Phys. Chem. Ref. Data 11, Suppl. 2, 1982), ωB97M-V in SMD hydrates a lone HF 14 kJ/mol (43%) too weakly, and a water 4 kJ/mol (16%) too strongly, which by itself makes the side with HF too high."}], "members": [{"member": "water", "ωB97M-V": 4.7, "PBE0-D3(BJ)": 5.0, "r²SCAN-D4": 3.9, "LC-ωPBE-D3(BJ)": 6.6, "CCSD(T)": 7.1, "ωB97M-V in C-PCM": 5.4}, {"member": "HF", "ωB97M-V": -29.5, "PBE0-D3(BJ)": -27.8, "r²SCAN-D4": -32.4, "LC-ωPBE-D3(BJ)": -26.5, "CCSD(T)": -28.0, "ωB97M-V in C-PCM": -26.4}, {"member": "H₃PO₄", "ωB97M-V": 12.1, "PBE0-D3(BJ)": 12.0, "r²SCAN-D4": 12.3, "LC-ωPBE-D3(BJ)": 12.2, "CCSD(T)": 12.9, "ωB97M-V in C-PCM": 11.0}], "agreement": {"margin": 4.0, "all methods": {"on_each_member's_sign": {"agree": 2, "disagree": 0, "too_close_to_tell": 1}, "on_each_pair's_order": {"agree": 3, "disagree": 0}}, "PBE0-D3(BJ) against ωB97M-V": {"on_each_member's_sign": {"agree": 3, "disagree": 0}, "on_each_pair's_order": {"agree": 3, "disagree": 0}, "mean_difference": 0.633, "mean_absolute_difference_as_percent_of_the_mean_size": 4.5, "mean_absolute_difference_in_changes_between_members_as_percent_of_their_mean_size": 4.3}, "r²SCAN-D4 against ωB97M-V": {"on_each_member's_sign": {"agree": 2, "disagree": 0, "too_close_to_tell": 1}, "on_each_pair's_order": {"agree": 3, "disagree": 0}, "mean_difference": -1.17, "mean_absolute_difference_as_percent_of_the_mean_size": 8.4, "mean_absolute_difference_in_changes_between_members_as_percent_of_their_mean_size": 7.5}, "LC-ωPBE-D3(BJ) against ωB97M-V": {"on_each_member's_sign": {"agree": 3, "disagree": 0}, "on_each_pair's_order": {"agree": 3, "disagree": 0}, "mean_difference": 1.67, "mean_absolute_difference_as_percent_of_the_mean_size": 10.8, "mean_absolute_difference_in_changes_between_members_as_percent_of_their_mean_size": 7.0}, "CCSD(T) against ωB97M-V": {"on_each_member's_sign": {"agree": 3, "disagree": 0}, "on_each_pair's_order": {"agree": 3, "disagree": 0}, "mean_difference": 1.57, "mean_absolute_difference_as_percent_of_the_mean_size": 10.2, "mean_absolute_difference_in_changes_between_members_as_percent_of_their_mean_size": 3.8}, "ωB97M-V in C-PCM against ωB97M-V": {"on_each_member's_sign": {"agree": 3, "disagree": 0}, "on_each_pair's_order": {"agree": 3, "disagree": 0}, "mean_difference": 0.9, "mean_absolute_difference_as_percent_of_the_mean_size": 10.6, "mean_absolute_difference_in_changes_between_members_as_percent_of_their_mean_size": 10.1}}}]}